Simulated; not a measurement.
{"formula": "Rh2AsO6", "space_group": "Pnnm", "property": "magnetic moments under pressure", "method": {"name": "r²SCAN, from cells of slightly less and more volume with the shape and atoms relaxed, at 0 K", "program": "dft", "known_error": "In our tests of r²SCAN on three strongly magnetic metals, the net moment's fall with pressure was within 12% of the measured one in two of them, but three times too small in YFe₂, and in 29 crystals whose d ln m/d ln V was 1 or more, another meta-GGA found no magnetic order in half, and typically differed by a factor of two in the rest."}, "notes": ["The remaining notes are on the crystal's structure and ground state.", "Without a U, r²SCAN can turn an insulating oxide or halide with moments into a metal.", "r²SCAN can give a metal moments that are too large, or that the real one lacks, and can choose the wrong order."], "caution": "Some of these results are doubtful; see the notes after them.", "values": {"log_moment_slope_with_log_volume": 0.08, "hydrostatic_bulk_modulus_GPa": 163}, "structure": {"cell": {"a": 4.44, "b": 5.031, "c": 8.408}, "sites": [["Rh", "4e", 0, 0, 0.181], ["As", "2c", 0, 0.5, 0], ["O", "4g", 0.2131, 0.1849, 0], ["O", "8h", 0.2322, 0.6629, 0.1557]], "relaxed_in": "r²SCAN", "starting_structure": "a calculated one from the Alexandria database"}, "ground_state": {"method": "r²SCAN", "program": "dft", "energy_above_hull_meV_per_atom": 13, "magnetic_order": "ferromagnetic", "kind_of_order_is_decided_in_this_method": false}, "notes_on_the_results": {"notes": ["With 2% less and more volume (steps of 0.02 in ln V), and the shape and atoms relaxed, in the same magnetic order, the pressure changes by +3.39 and −3.14 GPa, which is a bulk modulus of 163 GPa. Each 1% of volume changes a by 0.79%, b by 0.16% and c by 0.05%.", "The integral of the spin density's size, which is 0.12 μB per atom, changes by −0.16% when squeezed and by +0.17% when stretched, so d ln m/d ln V is 0.08. The net moment doesn't change.", "Its elastic constants didn't settle whether the structure is mechanically stable, and these results are for it with its symmetry kept.", "The remaining notes are on the crystal's structure and ground state.", "Another structure of this formula, one from Alexandria in space group P4_2/mnm, lies 13 meV per atom below the crystal.", "The magnetic order is undecided, since the lowest states are too close to rank with confidence."]}, "run_times": {"this_property": ["r²SCAN relaxation in a fixed cell, 6 runs (18 atoms, 448 k-points, spin-polarised): from 34 s (2 steps) to 86 s (4 steps) on 16 vCPUs (Intel Xeon), summing to 5.9 min."]}}